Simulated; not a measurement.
{"material": "amorphous Hf₄₉Ti₂₆Al₁₈Sc₇ oxide", "family": "amorphous high-κ oxides", "design": {"base": "Hf", "second": "Al", "second_percent": 18, "third": "Ti", "third_percent": 26, "fourth": "Sc", "fourth_percent": 7, "nitrogen": 0}, "nominal_atomic_percent": {"Al": 6.26, "Hf": 17.04, "O": 65.22, "Sc": 2.43, "Ti": 9.04}, "method": "One cell of this glass, which learned potentials quenched from the melt and DFT then relaxed. One cell's values scatter about the glass's. Springs kept the hot anions from pairing. So fast a quench leaves more disorder than a real glass has, and the composition may really crystallise or unmix. VASP then calculated the cells in r²SCAN+rVV10 at one k-point, without spin. A cell counts as relaxed if no force is over 0.15 eV/Å. A learned potential proposes how the ions follow a strain or a field, and directions in which it slides are pinned. That can leave one cell's modulus a fifth too high. The moduli are Voigt's averages, an upper bound. Neighbours are counted within 1.32 times the cation's usual distance to its three nearest anions, and their means are over the cations. The mean bond length averages each kind of bond's median. The formation energy is from the elements' crystals and molecules, whose runs had their own cutoff and k-meshes, with no correction. The electrons' responses are plain r²SCAN's. The spectrum is of independent electrons on a finer mesh, with the empty bands raised by HSE06's shift. Tauc's line is fitted where α is 30,000 to 200,000 per cm, and no gap is given where it ends well below the cells' lowest transitions. The index is at 633 nm, from ε∞ in a finite field, with that spectrum's dispersion.", "check_against_measurements": {"summary": "Against measurements on dense films and bulk glasses of oxides and oxynitrides, this method's mean error, and its root-mean-square error in a change, were: density 1% low and 5% (45 cases); Young's modulus 18% low and 21% (29 cases); index 1% high and 3% (34 cases); dielectric constant κ 3% low and 37% (76 cases); Tauc gap 13% low and 23% (31 cases, and 1 with no value). Over amorphous materials of all sorts, they were 1% high and 2% for 50 bond lengths, and 1% high and 13% for 53 coordination numbers. No formation energy or thermal conductivity was compared.", "properties": {"density": {"bar": "met", "least_change_taken_as_resolved": "12%"}, "Young's modulus": {"bar": "missed, with an error in a change of 21% (23% among films), against a bar of 11% and 64% for predicting no change", "least_change_taken_as_resolved": "26%"}, "refractive index": {"bar": "missed, with an error in a change of 4.1% among films, against a bar of 3.5% and 19% for predicting no change", "least_change_taken_as_resolved": "7%"}, "dielectric constant κ": {"bar": "missed, with an error in a change of 37% (45% among films), against a bar of 15% and 90% for predicting no change", "least_change_taken_as_resolved": "57%"}, "Tauc gap": {"bar": "missed, with an error in a change of 23%, against a bar of 9% and 39% for predicting no change", "least_change_taken_as_resolved": "26%"}, "mean bond length": {"bar": "missed, with an error in a change of 2.7% among films, against a bar of 2% and 22% for predicting no change", "least_change_taken_as_resolved": "4%"}, "mean coordination number": {"bar": "missed, with an error in a change of 13% (15% among films), against a bar of 10% and 69% for predicting no change", "least_change_taken_as_resolved": "17%"}}}, "atoms_in_the_cell": {"Al": 7, "Hf": 17, "O": 67, "Sc": 3, "Ti": 9}, "density_g_per_cm3": 6.705, "youngs_modulus_gpa": 157.502, "mean_coordination": 5.806, "mean_bond_length_angstrom": 2.007, "formation_energy_ev_per_atom": -3.553, "static_dielectric_constant": 20.449, "refractive_index": 2.11, "tauc_gap_ev": 4.41, "bulk_modulus_gpa": 131.036, "shear_modulus_gpa": 60.593, "electronic_dielectric_constant": 4.296, "hse06_gap_between_levels_at_gamma_ev": 4.476, "failures": [], "structure_from_the_learned_potential": {"cubic_cell_side_angstrom": 10.645, "positions_angstrom": {"Al": [[10.005, 8.938, 10.177], [10.272, 4.421, 4.482], [1.384, 7.541, 8.359], [2.485, 4.276, 7.759], [10.401, 1.954, 3.326], [1.018, 9.923, 4.205], [9.901, 5.875, 10.563]], "Hf": [[8.127, 3.12, 8.327], [0.282, 2.459, 6.994], [5.0, 4.366, 2.262], [6.537, 0.486, 7.009], [7.144, 9.11, 9.801], [10.102, 9.583, 7.231], [1.564, 6.745, 5.354], [5.754, 1.87, 10.446], [0.506, 2.359, 10.389], [1.339, 4.723, 1.979], [2.874, 1.141, 8.2], [3.845, 6.21, 10.397], [8.098, 6.446, 4.983], [2.353, 9.482, 10.519], [8.216, 10.02, 4.52], [3.944, 2.883, 5.279], [4.296, 10.262, 4.873]], "O": [[4.275, 8.189, 0.576], [2.449, 9.765, 5.156], [6.904, 1.466, 8.695], [1.486, 2.991, 8.651], [7.96, 2.121, 6.464], [2.389, 2.583, 6.58], [1.81, 0.779, 10.017], [6.916, 9.081, 1.394], [8.861, 8.804, 8.714], [10.613, 4.238, 0.248], [1.232, 5.204, 3.937], [10.105, 3.714, 2.814], [1.076, 0.767, 3.245], [10.102, 5.997, 5.368], [6.44, 0.365, 4.893], [4.949, 6.827, 8.337], [1.325, 5.277, 6.853], [0.697, 9.147, 8.99], [2.708, 7.578, 7.084], [8.204, 10.062, 6.573], [3.95, 4.544, 6.689], [9.612, 4.043, 7.148], [8.675, 1.395, 3.7], [6.037, 9.452, 8.161], [5.616, 10.515, 10.557], [9.052, 6.865, 3.089], [3.474, 6.785, 4.526], [5.85, 6.323, 2.837], [8.3, 6.666, 6.943], [4.595, 2.558, 1.346], [5.87, 3.166, 5.436], [6.79, 7.156, 10.227], [7.188, 1.379, 1.389], [0.909, 8.148, 3.691], [1.723, 2.826, 1.381], [5.457, 4.994, 0.308], [4.453, 0.838, 6.619], [6.485, 4.518, 8.207], [9.856, 1.674, 1.348], [7.286, 8.221, 4.413], [0.092, 2.743, 4.997], [8.182, 5.34, 0.972], [0.707, 0.551, 7.277], [2.464, 7.565, 9.764], [9.746, 2.077, 8.888], [9.22, 7.62, 0.467], [3.617, 3.858, 3.61], [9.21, 9.564, 2.704], [3.187, 5.414, 1.482], [0.145, 6.454, 9.053], [3.062, 4.982, 9.21], [3.87, 1.333, 3.977], [7.371, 3.292, 10.339], [6.775, 3.521, 2.885], [3.365, 9.819, 8.616], [8.375, 4.339, 4.74], [3.364, 10.442, 1.434], [8.754, 5.202, 9.151], [6.07, 6.086, 5.523], [0.486, 6.41, 1.325], [4.235, 2.093, 9.143], [8.814, 10.285, 10.538], [10.185, 9.909, 5.172], [0.28, 7.759, 6.842], [4.927, 8.601, 5.954], [4.853, 9.028, 3.324], [0.621, 9.128, 0.902]], "Sc": [[2.969, 1.574, 2.219], [8.323, 3.322, 1.572], [7.521, 7.172, 1.772]], "Ti": [[9.857, 5.89, 7.452], [7.447, 2.769, 4.68], [5.113, 7.33, 4.282], [5.041, 9.48, 1.452], [4.27, 8.447, 7.647], [10.417, 7.886, 2.245], [7.085, 5.341, 10.042], [8.585, 0.299, 1.542], [5.427, 5.489, 7.136]]}}, "structure_relaxed_by_dft": {"cubic_cell_side_angstrom": 10.638, "positions_angstrom": {"Al": [[10.01, 8.922, 10.171], [10.256, 4.421, 4.489], [1.391, 7.533, 8.354], [2.489, 4.274, 7.752], [10.386, 1.948, 3.344], [1.016, 9.909, 4.215], [9.893, 5.868, 10.575]], "Hf": [[8.109, 3.122, 8.311], [0.294, 2.48, 7.009], [4.987, 4.361, 2.249], [6.516, 0.498, 7.02], [7.146, 9.107, 9.794], [10.104, 9.579, 7.238], [1.553, 6.739, 5.361], [5.771, 1.859, 10.435], [0.51, 2.351, 10.379], [1.363, 4.711, 2.005], [2.87, 1.143, 8.192], [3.875, 6.217, 10.377], [8.09, 6.441, 4.997], [2.358, 9.476, 10.51], [8.206, 10.017, 4.538], [3.879, 2.894, 5.224], [4.298, 10.251, 4.882]], "O": [[4.298, 8.177, 0.569], [2.446, 9.749, 5.167], [6.945, 1.428, 8.724], [1.51, 2.994, 8.667], [7.815, 2.185, 6.453], [2.38, 2.582, 6.582], [1.808, 0.771, 10.011], [6.911, 9.064, 1.384], [8.86, 8.798, 8.713], [10.568, 4.214, 0.262], [1.23, 5.192, 3.963], [10.112, 3.706, 2.819], [1.068, 0.763, 3.256], [10.089, 5.998, 5.367], [6.418, 0.342, 4.899], [4.956, 6.825, 8.34], [1.301, 5.26, 6.87], [0.709, 9.14, 8.983], [2.715, 7.555, 7.082], [8.219, 10.128, 6.592], [3.926, 4.536, 6.65], [9.583, 4.037, 7.126], [8.662, 1.387, 3.721], [6.028, 9.448, 8.161], [5.614, 10.502, 10.551], [9.035, 6.857, 3.094], [3.477, 6.763, 4.53], [5.866, 6.299, 2.861], [8.306, 6.686, 6.954], [4.614, 2.557, 1.336], [5.794, 3.23, 5.285], [6.788, 7.154, 10.208], [7.205, 1.376, 1.379], [0.909, 8.138, 3.699], [1.734, 2.831, 1.35], [5.482, 5.006, 0.333], [4.442, 0.847, 6.615], [6.478, 4.52, 8.196], [9.865, 1.669, 1.354], [7.281, 8.221, 4.44], [0.076, 2.739, 5.006], [8.202, 5.352, 0.954], [0.709, 0.563, 7.277], [2.479, 7.556, 9.754], [9.75, 2.093, 8.86], [9.213, 7.622, 0.48], [3.504, 3.795, 3.511], [9.199, 9.545, 2.716], [3.2, 5.424, 1.467], [0.148, 6.46, 9.07], [3.123, 4.973, 9.18], [3.865, 1.309, 3.966], [7.364, 3.303, 10.322], [6.802, 3.533, 2.822], [3.357, 9.816, 8.614], [8.359, 4.349, 4.723], [3.373, 10.442, 1.418], [8.758, 5.197, 9.142], [6.067, 6.085, 5.545], [0.476, 6.383, 1.35], [4.255, 2.083, 9.128], [8.833, 10.274, 10.537], [10.177, 9.871, 5.178], [0.284, 7.743, 6.847], [4.916, 8.584, 5.961], [4.848, 9.008, 3.329], [0.633, 9.105, 0.904]], "Sc": [[2.984, 1.596, 2.207], [8.364, 3.336, 1.524], [7.503, 7.155, 1.776]], "Ti": [[9.852, 5.881, 7.465], [7.404, 2.797, 4.626], [5.113, 7.321, 4.293], [5.038, 9.477, 1.46], [4.267, 8.441, 7.658], [10.404, 7.876, 2.255], [7.088, 5.34, 10.02], [8.596, 0.291, 1.544], [5.391, 5.48, 7.136]]}}, "run_times": ["melt and quench on the learned potential PET-MAD-S 1.6 (with VASP's single points, to correct its pressure), 6 runs (98 to 103 atoms): 6,784 to 7,699 s each on 4 vCPUs (AMD EPYC).", "r²SCAN+rVV10 relaxation in VASP, 6 runs (98 to 103 atoms): 828 to 2,090 s each on 16 vCPUs (AMD EPYC, Intel Xeon).", "r²SCAN response to a field in VASP, 4 runs (98 to 103 atoms): 935 to 2,497 s each on 16 vCPUs (AMD EPYC, Intel Xeon).", "r²SCAN+rVV10 force constants in VASP, 4 runs (98 to 103 atoms): 772 to 1,124 s each on 16 vCPUs (AMD EPYC).", "r²SCAN+rVV10 elastic constants in VASP, 6 runs (98 to 103 atoms): 1,103 to 4,083 s each on 16 vCPUs (AMD EPYC, Intel Xeon).", "HSE06 levels in VASP, 4 runs (98 to 103 atoms): 168 to 290 s each on 16 vCPUs (AMD EPYC, Intel Xeon).", "r²SCAN optical spectrum in VASP, 4 runs (98 to 103 atoms): 540 to 622 s each on 16 vCPUs (AMD EPYC, Intel Xeon)."]}